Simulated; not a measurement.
{"formula": "Ho2Se3", "space_group": "Fddd", "property": "phonon spectrum", "method": {"name": "harmonic phonons by finite displacements in r²SCAN+rVV10", "program": "Our DFT code for the forces and phonopy 4.13 for the interpolation, with our own scripts for the force constants and sums", "known_error": "In our tests of r²SCAN on insulators without moments, the highest optical frequency at Γ, without any longitudinal shift, was typically 1.3% from the measured one (91 crystals) and the entropy at 298 K 1.2% (62), with nine in ten within about 6 and 4%, but one soft polar mode was 30% too low."}, "notes": ["The force constants are from frozen waves at 5 distinct wavevectors, on a superlattice that is at least 13 Å across.", "The LO–TO splitting is from Born charges and ε∞ found by perturbation theory in our DFT code with r²SCAN.", "The optical frequencies at Γ are without the shift of the longitudinal modes.", "The sums over the modes are given whether or not the crystal survives to each temperature, and leave out anharmonicity and thermal expansion.", "The sums also lack the part of the 4f electrons that are held in the core.", "An instability between the calculated wavevectors could be missed, as could a weak one to a uniform strain.", "The Debye temperature is that of a Debye spectrum with the same mean frequency, and can lie far from the usual one, which rests on the sound waves.", "The dispersion's lines are in the reciprocal axes of the conventional cell, and run from Γ up to the wave that doubles the primitive cell. A point with * is interpolated, which is least sure for the lowest branches, and can make a real mode imaginary. At ζ = 0 the longitudinal modes have their shift for that direction.", "Wavevectors q are in the reciprocal axes of the conventional cell. After ≡ comes the shortest equivalent one.", "Our tests of these vibrations against measurement had no crystal with a partly filled 4f shell in the core.", "The remaining notes are on the crystal's structure and ground state.", "Ho is calculated as trivalent, with its 4f electrons held in the core, so their moment and levels are left out. Its PAW file is pslibrary's, regenerated with an added f projector that was set by agreement with VASP.", "The gap in r²SCAN+rVV10 is typically 20 to 30% too narrow, by our tests."], "structure": {"origin_choice": 2, "cell": {"a": 8.101, "b": 11.363, "c": 24.185}, "sites": [["Ho", "16g", 0.125, 0.125, 0.0409], ["Ho", "16g", 0.125, 0.125, 0.3776], ["Se", "16e", 0.369, 0.125, 0.125], ["Se", "32h", 0.1185, 0.3731, 0.2064]], "relaxed_in": "r²SCAN+rVV10", "starting_structure": "a calculated one from the Materials Project"}, "values": {"has_imaginary_modes": false, "highest_frequency_cm-1": 223, "optical_frequencies_at_gamma_cm-1": [38, 55, 63, 63, 63, 70, 76, 77, 77, 78, 79, 85, 86, 93, 101, 104, 104, 109, 110, 110, 111, 129, 131, 134, 134, 134, 137, 137, 139, 139, 139, 142, 144, 149, 151, 151, 155, 158, 158, 159, 163, 167, 169, 169, 170, 171, 171, 172, 173, 174, 179, 182, 190, 194, 196, 207, 210], "highest_longitudinal_frequency_at_gamma_cm-1": 223, "frequencies_at_zone_boundary_cm-1": {"q = (0, 0, 1)": [25, 25, 33, 33, 51, 51, 62, 62, 72, 72, 78, 78, 79, 79, 87, 87, 91, 91, 108, 108, 111, 111, 112, 112, 130, 130, 135, 135, 137, 137, 139, 139, 139, 139, 150, 150, 151, 151, 152, 152, 161, 161, 162, 162, 166, 166, 167, 167, 171, 171, 176, 176, 182, 182, 189, 189, 197, 197, 219, 219], "q = (0, 1, 0)": [34, 34, 49, 49, 56, 56, 66, 66, 70, 70, 71, 71, 83, 83, 83, 83, 89, 89, 99, 99, 102, 102, 125, 125, 130, 130, 132, 132, 134, 134, 140, 140, 144, 144, 149, 149, 150, 150, 154, 154, 157, 157, 162, 162, 163, 163, 168, 168, 169, 169, 174, 174, 179, 179, 188, 188, 199, 199, 208, 208], "q = (1, 0, 0) ≡ (0, 1, 1)": [35, 35, 52, 52, 61, 61, 67, 67, 67, 67, 73, 73, 76, 76, 84, 84, 92, 92, 96, 96, 102, 102, 126, 126, 130, 130, 133, 133, 135, 135, 141, 141, 143, 143, 144, 144, 150, 150, 153, 153, 159, 159, 163, 163, 166, 166, 168, 168, 169, 169, 175, 175, 181, 181, 185, 185, 201, 201, 207, 207], "q = (1/2, 1/2, 1/2)": [36, 44, 49, 50, 61, 65, 66, 68, 69, 70, 74, 75, 78, 82, 82, 89, 94, 94, 98, 99, 107, 107, 112, 118, 132, 134, 134, 135, 136, 138, 142, 142, 143, 144, 145, 146, 148, 149, 150, 153, 156, 156, 157, 159, 161, 166, 167, 170, 170, 171, 173, 174, 184, 189, 190, 190, 199, 201, 210, 212]}, "dispersion_cm-1": {"(ζ, 0, 0)": {"ζ = 0": [0, 0, 0, 38, 55, 63, 63, 63, 70, 76, 77, 77, 78, 79, 85, 86, 93, 101, 104, 104, 109, 110, 111, 117, 129, 134, 134, 134, 137, 137, 139, 139, 139, 142, 142, 144, 149, 151, 151, 155, 158, 158, 163, 164, 167, 169, 169, 170, 171, 172, 173, 174, 179, 182, 190, 194, 196, 207, 210, 219], "ζ = 1/2*": [40, 46, 46, 48, 51, 58, 65, 67, 67, 71, 75, 77, 77, 81, 84, 90, 93, 95, 99, 103, 104, 105, 122, 124, 131, 131, 134, 137, 138, 138, 141, 141, 142, 143, 144, 147, 149, 149, 153, 155, 156, 159, 162, 163, 163, 164, 166, 168, 169, 171, 172, 173, 187, 187, 189, 191, 193, 203, 204, 212], "ζ = 1": [35, 35, 52, 52, 61, 61, 67, 67, 67, 67, 73, 73, 76, 76, 84, 84, 92, 92, 96, 96, 102, 102, 126, 126, 130, 130, 133, 133, 135, 135, 141, 141, 143, 143, 144, 144, 150, 150, 153, 153, 159, 159, 163, 163, 166, 166, 168, 168, 169, 169, 175, 175, 181, 181, 185, 185, 201, 201, 207, 207]}, "(0, ζ, 0)": {"ζ = 0": [0, 0, 0, 38, 55, 63, 63, 64, 70, 77, 77, 77, 78, 79, 85, 86, 93, 101, 104, 109, 109, 110, 111, 111, 129, 131, 134, 134, 137, 137, 139, 139, 139, 142, 144, 149, 151, 151, 152, 155, 158, 158, 159, 163, 167, 169, 170, 170, 171, 171, 173, 174, 179, 182, 190, 194, 196, 207, 210, 219], "ζ = 1/2*": [26, 26, 49, 50, 55, 59, 59, 65, 67, 69, 71, 81, 82, 83, 85, 86, 93, 94, 97, 98, 101, 108, 116, 118, 129, 130, 132, 135, 135, 136, 139, 142, 144, 145, 147, 147, 148, 150, 152, 152, 155, 156, 158, 161, 163, 165, 165, 169, 170, 171, 176, 176, 178, 184, 189, 193, 195, 205, 213, 214], "ζ = 1": [34, 34, 49, 49, 56, 56, 66, 66, 70, 70, 71, 71, 83, 83, 83, 83, 89, 89, 99, 99, 102, 102, 125, 125, 130, 130, 132, 132, 134, 134, 140, 140, 144, 144, 149, 149, 150, 150, 154, 154, 157, 157, 162, 162, 163, 163, 168, 168, 169, 169, 174, 174, 179, 179, 188, 188, 199, 199, 208, 208]}, "(0, 0, ζ)": {"ζ = 0": [0, 0, 0, 38, 55, 63, 63, 63, 70, 76, 77, 77, 78, 79, 85, 86, 93, 101, 104, 104, 110, 111, 111, 113, 129, 131, 134, 134, 136, 137, 137, 139, 139, 142, 144, 149, 151, 151, 155, 158, 158, 159, 163, 165, 167, 169, 169, 170, 171, 171, 172, 173, 179, 182, 188, 190, 194, 207, 210, 223], "ζ = 1/2*": [13, 17, 26, 34, 47, 60, 64, 69, 72, 72, 75, 78, 79, 80, 81, 87, 93, 98, 105, 107, 109, 111, 111, 114, 129, 130, 134, 135, 135, 137, 138, 139, 139, 141, 146, 150, 151, 151, 155, 156, 159, 160, 162, 165, 166, 167, 167, 168, 170, 171, 175, 175, 180, 182, 188, 190, 194, 202, 215, 222], "ζ = 1": [25, 25, 33, 33, 51, 51, 62, 62, 72, 72, 78, 78, 79, 79, 87, 87, 91, 91, 108, 108, 111, 111, 112, 112, 130, 130, 135, 135, 137, 137, 139, 139, 139, 139, 150, 150, 151, 151, 152, 152, 161, 161, 162, 162, 166, 166, 167, 167, 171, 171, 176, 176, 182, 182, 189, 189, 197, 197, 219, 219]}}, "density_of_states": {"bin_width_cm-1": 20, "percent_of_modes": [0, 3, 6, 13, 11, 7, 12, 20, 16, 7, 5, 0]}, "mean_frequency_cm-1": 128, "mean_frequency_by_element_cm-1": {"Ho": 105, "Se": 143}, "debye_temperature_of_the_mean_frequency_K": 246, "widest_gap_cm-1": 0, "zero_point_energy_meV_per_atom": 23.8, "vibrational_free_energy_meV_per_atom": {"50 K": 23, "100 K": 17, "200 K": -7, "298 K": -43, "600 K": -196, "1000 K": -460}, "vibrational_entropy_J_per_K_mol_atoms": {"50 K": 5.4, "100 K": 15.5, "200 K": 30.2, "298 K": 39.6, "600 K": 56.7, "1000 K": 69.4}, "isochoric_heat_capacity_J_per_K_mol_atoms": {"50 K": 10.0, "100 K": 18.6, "200 K": 23.1, "298 K": 24.1, "600 K": 24.7, "1000 K": 24.9}, "isochoric_specific_heat_at_298_K_J_per_g_K": 0.212, "mean_on_site_force_constant_N_per_m": {"Ho": 129, "Se": 103}, "rms_displacement_along_one_axis_at_298_K_Å": {"Ho": 0.091, "Se": 0.092}, "rms_displacement_along_one_axis_at_0_K_Å": {"Ho": 0.035, "Se": 0.042}, "rms_displacement_by_axis_at_298_K_Å": {"Ho": {"a": 0.094, "b": 0.09, "c": 0.089}, "Se": {"a": 0.094, "b": 0.091, "c": 0.093}}}, "ground_state": {"method": "r²SCAN+rVV10", "program": "our DFT code", "energy_above_hull_meV_per_atom": 0, "magnetic_order_without_4f_moments": "none"}, "notes_on_the_results": {"notes": ["The zone's boundary is listed only where a wave doubles the cell. The softest mode there has 62% of its kinetic energy on Ho and 38% on Se, and moves the atoms mostly along b.", "The spectrum has no gap wider than 6 cm⁻¹."]}, "run_times": {"this_property": ["Our DFT code, r²SCAN+rVV10 single point, 75 runs: from 15 s (20 atoms, 72 k-points) to 95 s (40 atoms, 36 k-points) on 16 vCPUs, summing to 78 min.", "Our DFT code, r²SCAN DFPT permittivity and Born charges with their ground state (20 atoms, 32 k-points, 64-point k-mesh for the field's response in a reduced basis): 8.0 min on 16 vCPUs (AMD EPYC).", "phonopy, phonon spectrum and thermal properties from given force constants (20 atoms): 8 s on 4 vCPUs (Intel Xeon).", "phonopy, phonon density of states from given force constants (20 atoms): 3 s on 4 vCPUs (Intel Xeon).", "phonopy, phonon dispersion from given force constants (20 atoms): 2 s on 4 vCPUs (Intel Xeon).", "Together these used 23 vCPU-hours."]}}